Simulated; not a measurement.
{"formula": "PtSiSb", "space_group": "Pbca", "property": "self-trapping of a carrier as a small polaron", "of": {"carrier": "electron"}, "method": {"name": "r²SCAN supercell at one k-point, searched from several distortions in PBEsol, with the carrier's self-interaction avoided by taking its energy from an orbital of the distorted, neutral cell and its forces from a run with a twentieth of it", "program": "VASP 6.6.1, with our DFT code for the permittivities", "known_error": "In 34 cases in oxides and halides, of which only three were free holes, it agreed with measurement on whether a carrier traps itself."}, "notes": ["A starting distortion around a single atom was calculated for Pt and Si, and for no other element.", "The values leave out spin–orbit coupling."], "caution": "The crystal's structure or ground state is in some doubt; see the notes after the results.", "values": {"trapping_energy_eV": 0.0}, "structure": {"cell": {"a": 6.358, "b": 6.375, "c": 11.552}, "sites": [["Pt", "8c", 0.0114, 0.1188, 0.1064], ["Si", "8c", 0.1449, 0.7344, 0.5739], ["Sb", "8c", 0.1161, 0.0066, 0.3271]], "relaxed_in": "r²SCAN", "starting_structure": "a measured one from the Crystallography Open Database"}, "ground_state": {"method": "r²SCAN", "program": "our DFT code", "energy_above_hull_meV_per_atom": 0, "magnetic_order": "none"}, "notes_on_the_results": {"notes": ["The supercell has 96 atoms, and its images lie 12.8 Å apart. In that cell, at one mean-value k-point, away from Γ, VASP relaxed three starting distortions with PBEsol, in which none bound the electron, and then the likeliest of them with r²SCAN. In r²SCAN, at that k-point, the undistorted cell's lowest empty orbital is 51% on Pt, 38% on Sb and 10% on Si, counting only what lies within spheres about the atoms, which would miss much of it if it is s-like.", "No self-trapped electron was found. From the likeliest starting structure it spread too far to count as localised in both functionals, even when the forces that it exerts on the atoms were artificially increased. So the trapping energy is given as 0. A large polaron, wider than the cell, isn't ruled out.", "The remaining notes are on the crystal's structure and ground state.", "The ground state's band edges weren't searched for again with spin–orbit coupling, so its gap with that may be too wide.", "Without spin–orbit coupling, a narrow gap in r²SCAN of a compound of Sb, Te, Hg or Tl can be too wide as well as too narrow."]}, "run_times": {"this_property": ["Our DFT code, r²SCAN single point (24 atoms, 18 k-points): 10 s on 4 vCPUs (AMD EPYC).", "Our DFT code, r²SCAN DFPT permittivity and Born charges with their ground state (24 atoms, 18 k-points): 25 min on 4 vCPUs (AMD EPYC).", "Our DFT code, r²SCAN DFPT Γ-point phonons with their ground state (24 atoms, 18 k-points): 31 min on 16 vCPUs (AMD EPYC)."]}}